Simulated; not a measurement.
{"formula": "Ba2Pt8Ge", "space_group": "Amm2", "property": "optical response and colour of a metal", "method": {"name": "r²SCAN", "program": "dft", "known_error": "In our tests on 21 metals, its reflectance near 633 nm missed the measured one by 4 percentage points in the median, but by 19 to 28 in copper, TiN and AuAl₂, and in an earlier test by 38 in VN."}, "notes": ["The spectrum is that of independent particles, without local fields or spin–orbit coupling. The free electrons' damping isn't calculated, but taken as 0.1 eV. The transitions between bands are smeared by 0.1 eV, and their lifetimes, which would smooth peaks and dips, are left out.", "A reflectance is a flat surface's at normal incidence, and the colour is that of its mirror reflection in daylight. They and ε are means over polarisations. The film is free-standing and has that mean ε, and the sunlight is AM1.5G. The sphere is far smaller than the wavelength, and a value for a range is a mean over photon energy.", "The lowest plasmon is taken as the first energy at which ε₁ rises through zero with an ε₂ under 2, or under 5 if that zero is sharp."], "structure": {"cell": {"a": 4.236, "b": 18.328, "c": 5.621}, "sites": [["Ba", "4d", 0, 0.1219, 0], ["Pt", "2a", 0, 0, 0.4955], ["Pt", "2b", 0.5, 0, 0.1563], ["Pt", "4d", 0, 0.2014, 0.4984], ["Pt", "4e", 0.5, 0.1128, 0.497], ["Pt", "4e", 0.5, 0.2495, 0.7473], ["Ge", "2b", 0.5, 0, 0.729]], "relaxed_in": "r²SCAN", "starting_structure": "a guess, made by putting other elements into another crystal's structure, and relaxing or resizing it with learned potentials"}, "values": {"unscreened_plasma_energy_of_free_electrons_eV": 3.03, "least_unscreened_plasma_energy_over_polarisations_eV": 2.69, "polarisation_of_plasmon_and_onset": "along a", "lowest_plasmon_eV": null, "interband_onset_eV": null, "reflectance_percent": {"450 nm": 54, "550 nm": 57, "633 nm": 59, "650 nm": 59}, "permittivity_at_633_nm": {"ε1": -3.7, "ε2": 23}, "interband_ε2": {"0.5 eV": 80, "0.75 eV": 49, "1 eV": 35, "1.25 eV": 31, "1.5 eV": 28, "2 eV": 22, "3 eV": 13, "5 eV": 5.9}, "plasmonic_quality_−ε1/ε2_at_633_nm": 0.16, "colour_CIELAB": {"L*": 80, "a*": 0, "b*": 3, "C*": 3}, "sunlight_absorbed_by_an_opaque_piece_percent": 40, "daylight_through_a_10_nm_film_percent": 22, "width_of_hyperbolic_range_eV": 0.0, "absorption_of_a_small_sphere_in_water_um2_per_um3": {"400 to 700 nm": 16, "700 to 1350 nm": 4.9}, "mean_interband_ε2_from_800_to_2500_nm": 41}, "ground_state": {"method": "r²SCAN", "program": "dft", "energy_above_hull_meV_per_atom": 0, "magnetic_order": "none"}, "notes_on_the_results": {"notes": ["The free electrons' plasma energy is 3.03 eV (3.6 along a, 2.8 along b and 2.7 along c). The plasmon is given for light polarised along a, where the crystal conducts best. That polarisation's ε₁ first rises through zero at 1.31 eV, but with an ε₂ of 30 that is too damped to count as a plasmon. That polarisation has no plasmon up to 24 eV.", "For light polarised along a, the ε₂ of the transitions between bands is already over 1 at 0.3 eV, the lowest energy that is looked at, so no onset is given.", "At 633 nm, depending on the polarisation, it reflects 61% along a, 58% along b and 58% along c, a contrast of 4 points by the unrounded values.", "The absorption of a small sphere of it in water has no strong, clear peak between 0.5 and 5 eV, but rises to 78 μm² per μm³ by 5 eV. The sphere's plasmon needs ε₁ near −3.5 and a small ε₂.", "From 0.68 eV to 1.40 eV, ε₁ is negative for one polarisation and positive for another, and that is the widest of several such stretches. But to count as hyperbolic it has to be larger in size than ε₂ in both, and no such range is 0.05 eV wide. Within that stretch it comes nearest at 1.16 eV, where ε is −5.0 + 30i along a, −2.3 + 33i along b and 5.3 + 34i along c."]}, "run_times": {"this_property": ["r²SCAN single point with independent-particle optics (11 atoms, 270 k-points, 135-point k-mesh for the optics, 203 bands, k·p interpolation between the k-points): 3.1 min on 4 vCPUs (AMD EPYC)."]}}